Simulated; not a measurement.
{"formula": "K2BaMgSb2", "space_group": "Pmc2_1", "property": "Bader charges", "method": {"name": "r²SCAN+rVV10, with Bader's analysis of the density", "program": "our DFT code", "known_error": "In our tests on over 100 crystals, our DFT code's and VASP's mean charges of an element differed by 0.01 e in the median, and by about 0.3 e at most, in perchlorates, where our DFT code's match a calculation with all the electrons."}, "notes": ["Sites are numbered by element in the order of the structure's list, and are given only where an element's atoms differ by 0.05 e or more.", "A Bader charge is not an oxidation state: in a salt it's usually smaller, and in an alloy it also counts how the atoms share the space.", "Our own script averages the atoms' charges, and gives any maximum of the density on a bond between two like atoms of a non-metal or metalloid to those atoms.", "The values leave out spin–orbit coupling.", "The remaining notes are on the crystal's structure and ground state.", "Without spin–orbit coupling, a narrow gap in r²SCAN+rVV10 of a compound of Sb, Te, Hg or Tl can be too wide as well as too narrow.", "With spin–orbit coupling a gap in r²SCAN+rVV10 is usually too narrow, so it needn't be nearer the real one than the gap without."], "values": {"mean_charges_e": {"K": 0.73, "Ba": 1.25, "Mg": 1.46, "Sb": -2.08}, "charges_of_unlike_sites_e": {"Sb1": -2.13, "Sb2": -2.04}, "mean_basin_volumes_Å3": {"K": 24.5, "Ba": 30.1, "Mg": 9.6, "Sb": 61.8}}, "structure": {"cell": {"a": 5.089, "b": 9.8, "c": 8.508}, "sites": [["K", "2a", 0, 0.1581, 0], ["K", "2b", 0.5, 0.0757, 0.3201], ["Ba", "2a", 0, 0.4473, 0.3351], ["Mg", "2b", 0.5, 0.3221, 0.686], ["Sb", "2a", 0, 0.1844, 0.6045], ["Sb", "2b", 0.5, 0.3891, 0.0448]], "relaxed_in": "r²SCAN+rVV10", "starting_structure": "a calculated one, made by putting other elements into a structure from the Materials Project or the Crystallography Open Database and relaxing it with the learned potential PET-OMat"}, "ground_state": {"method": "r²SCAN+rVV10", "program": "our DFT code", "energy_above_hull_meV_per_atom": 16, "magnetic_order": "none"}, "run_times": {"this_property": ["Our DFT code, r²SCAN+rVV10 single point with Bader charges (12 atoms, 90 k-points): 76 s on 4 vCPUs (Intel Xeon)."]}}